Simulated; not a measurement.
{"formula": "Ba7Sr2", "space_group": "P-62m", "property": "relaxed structure and formation energy", "method": {"name": "r²SCAN", "program": "dft", "known_error": "On alloys and other crystals with few anions or none in our tests, it missed measured formation enthalpies by 0.05 eV per atom and volumes by 1.5% on average. Its competing phases and elements may have used any of our builds. Put on one zero, their energies agreed within 0.13 meV per atom in nine of ten, but about one magnetic run in fifty ended in another state."}, "notes": ["A learned potential took the relaxation's first steps, and DFT finished it. No distortion of lower symmetry was looked for, except any that an order of spins or orbitals brings, so the crystal may be unstable against one.", "The hull is built from a list of measured and predicted phases of these elements, in the same method. Most of those were relaxed by a learned potential and then loosely by DFT, which in a few left the potential's cell as it was.", "The states at the Fermi level are averaged over about 0.1 eV.", "A label such as Ba1 counts that element's sites, in the structure's order.", "The formation energy is relative to bcc Ba and fcc Sr (ferromagnetic in r²SCAN, unlike the real metal; the moments lower that metal by about 8 meV per Sr atom)."], "values": {"formation_energy_eV_per_atom": -0.013, "energy_above_hull_meV_per_atom": 7, "cohesive_energy_eV_per_atom": 2.0, "band_gap_eV": 0.0, "states_at_fermi_level_per_eV_per_atom": 1.01, "unenhanced_sommerfeld_coefficient_mJ_per_K2_per_mol_of_atoms": 2.39, "density_g_per_cm3": 3.27, "volume_Å3_per_atom": 64.21, "magnetic_order": "ferromagnetic", "kind_of_order_is_decided_in_this_method": false, "net_moment_μB_per_formula_unit": 0.18, "dimensions_of_bonding": 3, "is_polar": false, "nearest_neighbours_Å": {"Ba–Sr": 4.2, "Ba–Ba": 4.32}, "neighbours": {"Ba1": "11 Ba (3 at 4.32, 2 at 4.34 and 6 at 4.56 Å)", "Ba2": "9 Ba at 4.32 to 4.71 Å and 4 Sr at 4.59 Å", "Ba3": "2 Sr at 4.20 Å and 10 Ba at 4.34 to 4.71 Å [anticuboctahedron]", "Sr": "9 Ba (3 at 4.20 and 6 at 4.59 Å) and 2 Sr at 4.34 Å"}, "lowest_mixture_of_other_formulas": [{"formula": "Ba13Sr2", "space_group": "P-1", "share_of_atoms": 0.89, "formation_energy_eV_per_atom": -0.022, "structure_is_from": "Alexandria"}, {"formula": "BaSr17", "space_group": "C2/m", "share_of_atoms": 0.11, "formation_energy_eV_per_atom": -0.006, "structure_is_by_analogy": true}], "energy_above_that_mixture_meV_per_atom": 7}, "structure": {"cell": {"a": 12.4, "c": 4.34}, "sites": [["Ba", "1a", 0, 0, 0], ["Ba", "3f", 0.3487, 0, 0], ["Ba", "3g", 0.6766, 0, 0.5], ["Sr", "2d", "1/3", "2/3", 0.5]], "relaxed_in": "r²SCAN", "before_relaxation": {"source": "a calculated one from the Alexandria database", "space_group": "P-62m", "cell": {"a": 12.208, "c": 4.309}, "sites": [["Ba", "1a", 0, 0, 0], ["Ba", "3f", 0.3556, 0, 0], ["Ba", "3g", 0.6864, 0, 0.5], ["Sr", "2d", "1/3", "2/3", 0.5]]}}, "notes_on_the_results": {"notes": ["Another structure of this formula, one from Alexandria in space group P-31m, lies 7 meV per atom above the crystal.", "The magnetic order is undecided, since the states that were compared may fill their orbitals differently. DFT often gives a metal weak moments that the real one lacks, so this one's may not be real."]}, "run_times": {"relaxation_and_ground_state": ["The learned potential PET-MAD, first guess at the structure, which DFT may not use (9 atoms): 15 s on 4 vCPUs (AMD EPYC).", "r²SCAN single point, 7 runs: from 15 s (9 atoms, 72 k-points, light settings) to 2.7 min (9 atoms, 72 k-points, spin-polarised, light settings) on 4 vCPUs, summing to 9.2 min.", "r²SCAN single point, 3 runs (18 atoms, spin-polarised, light settings): from 62 s (36 k-points) to 94 s (64 k-points) on 16 vCPUs, summing to 3.9 min.", "r²SCAN relaxation, 6 runs (spin-polarised): from 29 s (9 atoms, 81 k-points, 6 steps) to 6.8 min (18 atoms, 84 k-points, 5 steps) on 16 vCPUs (AMD EPYC), summing to 15 min.", "r²SCAN single point with band energies (9 atoms, 192 k-points, bands at 70 k-points, spin-polarised): 56 s on 16 vCPUs (AMD EPYC).", "Together these used 6.0 vCPU-hours."]}}